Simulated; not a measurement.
{"formula": "Ba2CaPt4Bi3", "space_group": "P-4m2", "property": "orbital make-up of the electronic states", "method": {"name": "r²SCAN+rVV10, with Löwdin's projections of the states", "program": "our DFT code", "known_error": "In our tests on 61 crystals, our DFT code and VASP agreed within 0.05 eV on a centre and 1 point on a share nine times in ten, but another choice of orbitals often changes a share by 10 to 60% of itself, and typically moves a centre by 0.1 eV, or by 0.3 for an early metal's d and 0.7 for a metal's p."}, "notes": ["Our DFT code projects the states on free atoms' orbitals, made orthogonal by Löwdin's method, and our own script averages over energy, so counts and shares are approximate.", "A shell's centre is the mean energy of the middle 80% of its filled states, over all its element's atoms, and its marks are the means around their 10% and 90% points. Its count includes its share of the bonds, so a formally empty shell has one too.", "Energies are from the Fermi level, and states are counted down to −12 eV, or −17 for Ba 5p, Bi 6s and Bi 6p. A shell may have gaps between its marks, so its centre is a mean and needn't be a level. Weight in a distant band can pull a mark far out, and the centre too.", "Densities of states are of both spins, and are converged to about 5%, except beside narrow peaks and in dips. Those at the Fermi level are averaged over about 0.1 eV, so beside a steep edge they take in its tail.", "The rest of the states lies in shells that aren't named, such as most elements' outer s, or in no orbital, as between the atoms. Most metals' empty p shells aren't projected on, so their neighbours' counts and shares take in part of that weight.", "The empty d shells of Ba and Ca are projected on for the shares, and not for the counts.", "The d shells of Ba and Ca are wide enough to take in part of the neighbours' states, so their weight at the Fermi level can be too high.", "These states are calculated without spin–orbit coupling, which would split Ba 5p, Bi 6p and Pt 5d."], "structure": {"cell": {"a": 4.838, "c": 11.163}, "sites": [["Ba", "2g", 0, 0.5, 0.2679], ["Ca", "1a", 0, 0, 0], ["Pt", "1c", 0.5, 0.5, 0.5], ["Pt", "1d", 0, 0, 0.5], ["Pt", "2g", 0, 0.5, 0.8655], ["Bi", "1b", 0.5, 0.5, 0], ["Bi", "2g", 0, 0.5, 0.6208]], "relaxed_in": "r²SCAN+rVV10", "starting_structure": "a calculated one from the Alexandria database"}, "values": {"filled_shells": {"Ba 5p": {"electrons_per_atom": 6.0, "centre_eV": -13.8, "lower_mark_eV": -14.0, "upper_mark_eV": -13.2}, "Pt 5d": {"electrons_per_atom": 9.3, "centre_eV": -3.03, "lower_mark_eV": -4.4, "upper_mark_eV": -1.6}, "Bi 6s": {"electrons_per_atom": 1.8, "centre_eV": -11.4, "lower_mark_eV": -12.3, "upper_mark_eV": -6.0}, "Bi 6p": {"electrons_per_atom": 3.7, "centre_eV": -3.41, "lower_mark_eV": -5.5, "upper_mark_eV": -0.6}}, "states_at_the_fermi_level_per_eV_per_atom": 0.44, "mean_states_per_eV_per_atom_in_ranges_from_the_fermi_level": {"−1.5 to 0 eV": 0.53, "−0.3 to 0 eV": 0.43, "0 to 0.3 eV": 0.41, "0 to 1.5 eV": 0.43}, "shares_at_the_fermi_level_percent": {"Bi 6p": 30, "Pt 5d": 28, "Ba 5d": 20, "Ca 3d": 4, "Bi 6s": 4, "the rest": 15}, "states_at_the_fermi_level_per_eV_per_atom_of_its_element": {"Ba 5d": 0.43, "Ca 3d": 0.17, "Pt 5d": 0.3, "Bi 6s": 0.053, "Bi 6p": 0.43}}, "ground_state": {"method": "r²SCAN+rVV10", "program": "our DFT code", "energy_above_hull_meV_per_atom": 109, "magnetic_order": "none"}, "notes_on_the_results": {"notes": ["Within 1.5 eV of the Fermi level the density of states, per eV and atom and averaged over about 0.1 eV, is highest (0.69) at −0.80 eV. Within 1.5 eV of the Fermi level it is lowest (0.33) at +0.80 eV."]}, "run_times": {"this_property": ["Our DFT code, r²SCAN+rVV10 single point with density of states, 2 runs (10 atoms, 256 k-points, 1,176-point k-mesh for the density of states): 30 to 45 s each on 16 vCPUs.", "Of these, the runs added for the analysis of the shells (methods run: r²SCAN+rVV10) used 12 vCPU-minutes.", "Of these, the runs added for the analysis of the Fermi level (methods run: r²SCAN+rVV10) used 8.0 vCPU-minutes.", "A calculation may also rest on runs that weren't added for it."]}}